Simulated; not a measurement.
{"formula": "La2IBr5", "space_group": "Pm", "property": "electric field gradients and quadrupole couplings", "method": {"name": "r²SCAN+rVV10", "program": "dft", "known_error": "In our tests on 74 crystals, 83 quadrupole couplings of various elements lay typically 10% from the measured ones, and within 25% four times in five, though small ones can be far off."}, "notes": ["The gradients are for atoms at rest. Vzz is the tensor's principal value of largest size. A coupling is the size of eQVzz/h, for the isotope's tabulated quadrupole moment Q (Stone, IAEA, INDC(NDS)-0833, 2021). A site's number counts its element's sites in the structure's order.", "Spin–orbit coupling is left out, which can move the gradients at and beside I. In our tests it moved some heavy elements' by next to nothing, and Bi's in Bi₂Se₃ by over half.", "The remaining notes are on the crystal's structure and ground state.", "The gap of a halide in r²SCAN+rVV10 is typically 25 to 35% too narrow, by our tests.", "With spin–orbit coupling a gap in r²SCAN+rVV10 is usually too narrow, so it needn't be nearer the real one than the gap without."], "caution": "Some of these results are doubtful; see the notes after them.", "structure": {"cell": {"a": 7.907, "b": 4.53, "c": 8.144, "beta": 117.8}, "sites": [["La", "1a", 0, 0, 0], ["La", "1b", 0.3386, 0.5, 0.6675], ["I", "1a", 0.4027, 0, 0.4077], ["Br", "1a", 0.0589, 0, 0.63], ["Br", "1a", 0.5784, 0, 0.9418], ["Br", "1b", 0.2743, 0.5, 0.0156], ["Br", "1b", 0.7682, 0.5, 0.7352], ["Br", "1b", 0.9709, 0.5, 0.2485]], "relaxed_in": "r²SCAN+rVV10", "starting_structure": "a calculated one from the Open Quantum Materials Database"}, "values": {"sites": {"La1": {"Vzz_1e21_V_per_m2": -4.59, "asymmetry": 0.66, "isotope": "139La", "quadrupole_coupling_size_MHz": 22.9, "highest_NQR_line_MHz": 4.67}, "La2": {"Vzz_1e21_V_per_m2": 3.53, "asymmetry": 0.58, "isotope": "139La", "quadrupole_coupling_size_MHz": 17.6, "highest_NQR_line_MHz": 3.64}, "I": {"Vzz_1e21_V_per_m2": -9.36, "asymmetry": 0.95, "isotope": "127I", "quadrupole_coupling_size_MHz": 156, "highest_NQR_line_MHz": 41.5}, "Br1": {"Vzz_1e21_V_per_m2": -8.45, "asymmetry": 0.5, "Vzz_axis": "at 72° to its shortest bond (to La)", "isotope": "79Br", "quadrupole_coupling_size_MHz": 63.1, "highest_NQR_line_MHz": 32.8}, "Br2": {"Vzz_1e21_V_per_m2": -8.88, "asymmetry": 0.68, "Vzz_axis": "at 74° to its shortest bond (to La)", "isotope": "79Br", "quadrupole_coupling_size_MHz": 66.3, "highest_NQR_line_MHz": 35.6}, "Br3": {"Vzz_1e21_V_per_m2": -10.0, "asymmetry": 0.47, "Vzz_axis": "at 71° to its shortest bond (to La)", "isotope": "79Br", "quadrupole_coupling_size_MHz": 74.9, "highest_NQR_line_MHz": 38.8}, "Br4": {"Vzz_1e21_V_per_m2": -9.26, "asymmetry": 0.42, "Vzz_axis": "at 72° to its shortest bond (to La)", "isotope": "79Br", "quadrupole_coupling_size_MHz": 69.1, "highest_NQR_line_MHz": 35.6}, "Br5": {"Vzz_1e21_V_per_m2": -9.36, "asymmetry": 0.36, "Vzz_axis": "at 73° to its shortest bond (to La)", "isotope": "79Br", "quadrupole_coupling_size_MHz": 69.9, "highest_NQR_line_MHz": 35.7}}}, "ground_state": {"method": "r²SCAN+rVV10", "program": "dft", "energy_above_hull_meV_per_atom": 8, "magnetic_order": "none"}, "notes_on_the_results": {"notes": ["By Löwdin's projections, Br3's p orbital along the axis of Vzz holds 1.85 electrons, and the two across it 1.75 each on average; Br4's p orbital along the axis of Vzz holds 1.85 electrons, and the two across it 1.76 each on average; Br5's p orbital along the axis of Vzz holds 1.86 electrons, and the two across it 1.77 each on average. These counts move charge from anions to cations, so they compare only between sites with like neighbours, and to about 0.03 electron. In our tests an imbalance of under 0.2 electron followed the gradient poorly.", "Where the asymmetry is near 1, Vzz's sign and axis say little."]}, "run_times": {"this_property": ["r²SCAN+rVV10 single point with electric field gradients (8 atoms, 144 k-points): 25 s on 4 vCPUs (AMD EPYC).", "r²SCAN+rVV10 single point (8 atoms, 144 k-points): 32 s on 4 vCPUs (AMD EPYC).", "Together these used 3.8 vCPU-minutes."]}}